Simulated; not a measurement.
{"material": "Fd-3m NdPt₂(110) on P4₂/mnm RuO₂(100)", "family": "joints between two conductors", "design": {"substrate": "RuO2", "film": "NdPt2", "fit": 1}, "method": "One abrupt interface between two stoichiometric slabs in vacuum, at 0 K, with the film strained to the substrate. Indices are on the axes of each space group's standard setting. Each crystal was relaxed beforehand in r²SCAN+rVV10 in VASP. The learned potential PET-MAD ranked its faces and endings, and with D3 chose the arrangement, and but for magnetic metals and some other magnets set the film's thinning and inner displacements and each slab's far face, which DFT holds as they are. r²SCAN+rVV10 in our DFT code (PAW, 480 eV, dipole correction) relaxed up to 6 Å on each side of the interface, and the same atoms of each slab alone, for up to three pairs of endings. The values are those of the pair with the highest work of separation less the cost of its two cuts, which is the potential's less what the bare slabs gain in DFT.", "check_against_measurements": {"summary": "The works were compared with published values for 30 pairs. The 6 pairs of solid elements, whose values rest on estimated surface energies, were 0.27 J/m² off (root mean square), but the 24 of a metal on a carbide, nitride or boride, mostly measured as liquid drops and then raised by 28% (the median by which the solid metals' calculated surface energies exceed their liquids' measured surface tensions), were 1.3 J/m² too high on average, and their differences hardly beat predicting none (1.15 against 1.26 J/m²). The work functions of 41 faces, nearly all of elements, were 0.31 eV off, and 0.11 eV too low on average. Works between other compounds, and the distance, are unchecked. About a fifth of the library was added after this comparison: most of its magnets, ordered alloys and semimetals, every crystal of over 24 atoms, and those with Pr, Nd or a noble gas.", "properties": {"work of separation": {"bar": "missed, with an error in a change of 1.18 J/m², against a bar of 0.45 and 1.44 for predicting no change", "least_change_taken_as_resolved": "1.45 J/m²"}, "contact potential": {"bar": "missed, with an error in a change of 0.41 eV, against a bar of 0.30 and 0.82 for predicting no change", "least_change_taken_as_resolved": "0.45 eV"}}}, "warnings": ["The 4f electrons of Nd are held in the core, as for a trivalent atom, by pslibrary's PAW files with an added f projector that was set by agreement with VASP.", "Nothing tests how far the two crystals would react in time, or whether this interface could be grown. Other faces, endings or oxygen contents can give very different values."], "caution": "Some of these results are doubtful; see the notes after them.", "substrate": {"formula": "RuO2", "space_group": "P4_2/mnm", "lattice_lengths_A": [4.469, 4.469, 3.11], "face": "(100)", "cells_in_the_ending": 1, "outer_planes_before_relaxing": "O, Ru at 0.9 Å, O at 1.7 Å, O at 2.2 Å", "on_the_relaxed_bare_face": "each element's outermost atom lies at a depth of 0.0 Å for O and 0.9 Å for Ru", "bare_work_function_eV": 5.8}, "film": {"formula": "NdPt2", "space_group": "Fd-3m", "lattice_lengths_A": [7.74, 7.74, 7.74], "face": "(110)", "cells_in_the_ending": 1, "outer_planes_before_relaxing": "Nd₂Pt₂, Pt₂ at 1.4 Å, Nd₂Pt₂ at 2.7 Å", "on_the_relaxed_bare_face": "each element's outermost atom lies at a depth of 0.0 Å for Nd and 0.4 Å for Pt", "note": "The lattice lengths are the unstrained crystal's, and the bare levels the strained film's.", "bare_work_function_eV": 2.99}, "fit": "1 cell of NdPt₂(110) on 3 of RuO₂(100), with [1-10] along [01-1], in 41.7 Å² and 84 atoms; the film is strained by +0.0% and −1.6% in the plane and +1.1% along its normal", "values": {"work_of_separation_J_per_m2": 3.09, "shortest_distance_across_A": 2.09, "contact_potential_eV": -2.81}, "standard_errors": {}, "definitions": {"work_of_separation_J_per_m2": "The energy to part the interface into two relaxed slabs, with the film still strained.", "shortest_distance_across_A": "The shortest distance between an atom of the substrate and one of the film.", "contact_potential_eV": "The film's work function less the substrate's, on the bare faces that join."}, "search": ["the learned potential PET-MAD, with D3's dispersion, relaxed 32 placings of 3 pairs of endings, and has a work of separation of 3.11 J/m² for this one", "RuO₂ ends, before relaxing and in one cell of its face, in O, Ru at 0.9 Å, O at 1.7 Å, O at 2.2 Å", "NdPt₂ ends, before relaxing and in one cell of its face, in Nd₂Pt₂, Pt₂ at 1.4 Å, Nd₂Pt₂ at 2.7 Å", "the potential has no spin, and was given La in place of Nd"], "other_endings": ["in the same DFT with NdPt₂ ending in Pt, Nd₂Pt₂ at 1.4 Å, Pt₂ at 2.7 Å (the cut goes through a plane of Pt₂, and leaves it partly filled, with Pt), which ranks 0.41 J/m² behind: contact potential −1.81 eV and work of separation 2.58 J/m², with a bare work function of 3.99 eV for NdPt₂ and Pt–O nearest across (its joined cell's furthest atom, of Nd, moved 1.18 Å)", "in the same DFT with NdPt₂ ending in Pt₂, Nd₂Pt₂ at 1.4 Å, Pt₂ at 2.7 Å, which ranks 0.49 J/m² behind: contact potential −2.26 eV and work of separation 2.58 J/m², with a bare work function of 3.54 eV for NdPt₂ and Pt–O nearest across (its joined cell's furthest atom, of Nd, moved 1.56 Å; less sure, for a rearranged joined cell and a rearranged bare slab)"], "bonding": "shortest distance across 2.09 Å (Pt–O, the film's atom first); contacts within 1.17 times their covalent radii and 0.7 Å of both atoms' shortest: Pt–O 2.4 per nm² at 2.09 Å, Nd–O 16.8 per nm² at 2.29–2.56 Å, Pt–Ru 2.4 per nm² at 2.69 Å, Nd–Ru 7.2 per nm² at 2.73–2.95 Å", "structure": {"cell_A": [[3.11, 4.469, 0.0], [-6.22, 4.469, 0.0], [0.0, 0.0, 40.96]], "symbols": "O Ru O O Ru O O Ru O O Ru O O Ru O O Ru O O Ru O O Ru O O Ru O O Ru O O Ru O O Ru O O Ru O O Ru O O Ru O O Ru O O Ru O O Ru O Pt Pt Nd Nd Pt Pt Pt Pt Nd Nd Pt Pt Pt Pt Nd Nd Pt Pt Pt Pt Nd Nd Pt Pt Pt Pt Nd Nd Pt Pt", "substrate_atoms": 54, "positions_from_the_learned_potential_A": [[-3.11, 6.06, 6.82], [-1.56, 6.63, 7.75], [-3.11, 7.6, 8.59], [-1.55, 5.34, 9.12], [-3.11, 4.47, 9.99], [-4.66, 3.6, 10.86], [-3.11, 5.84, 11.37], [-1.56, 6.7, 12.23], [-3.11, 7.57, 13.1], [-1.56, 5.34, 13.59], [-3.11, 4.48, 14.46], [-4.68, 3.63, 15.3], [-3.15, 5.85, 15.83], [-1.58, 6.74, 16.63], [-3.07, 7.57, 17.81], [-1.54, 5.34, 17.95], [-2.81, 4.23, 18.83], [-4.44, 3.57, 20.03], [-0.0, 1.59, 6.82], [-4.67, 6.63, 7.75], [0.0, 3.13, 8.59], [-4.67, 5.34, 9.12], [0.0, 0.01, 9.99], [1.56, 3.6, 10.86], [0.0, 1.37, 11.37], [1.56, 2.23, 12.23], [-0.0, 3.1, 13.1], [-4.67, 5.34, 13.59], [-0.0, 0.02, 14.47], [1.57, 3.62, 15.36], [0.05, 1.37, 15.88], [-4.63, 6.75, 16.76], [0.04, 3.13, 17.6], [-4.55, 5.48, 18.33], [0.03, 0.18, 19.06], [1.42, 3.86, 19.98], [-0.0, 6.06, 6.82], [-1.56, 2.16, 7.75], [-3.11, 3.13, 8.59], [1.56, 5.34, 9.12], [0.0, 4.47, 9.99], [-1.55, 3.6, 10.86], [0.0, 5.84, 11.37], [-1.56, 2.23, 12.23], [-3.11, 3.1, 13.1], [1.56, 5.34, 13.59], [0.0, 4.46, 14.46], [-1.55, 3.6, 15.32], [0.0, 5.85, 15.79], [-1.54, 2.21, 16.7], [-3.15, 3.07, 17.42], [1.55, 5.41, 18.16], [-0.16, 4.49, 18.92], [-1.62, 4.81, 20.44], [-4.58, 4.76, 34.14], [-0.23, 5.0, 34.14], [-2.19, 3.05, 33.77], [-2.62, 6.7, 33.77], [2.26, 4.87, 32.86], [0.71, 2.64, 32.84], [-0.1, 4.89, 31.51], [-4.71, 4.85, 31.51], [-3.87, 7.61, 30.27], [-0.94, 2.14, 30.28], [-2.4, 4.87, 30.14], [-0.85, 7.11, 30.14], [-4.74, 4.87, 28.77], [-0.07, 4.87, 28.78], [-2.39, 3.2, 27.39], [-2.41, 6.55, 27.39], [2.26, 4.87, 27.39], [0.71, 2.64, 27.39], [-0.12, 4.88, 26.07], [-4.69, 4.86, 26.02], [-3.73, 7.48, 24.26], [-0.87, 2.06, 24.6], [-2.36, 4.81, 24.53], [-0.82, 7.09, 24.62], [-4.79, 4.81, 23.18], [0.1, 4.87, 23.36], [-2.76, 2.94, 21.49], [-3.36, 6.54, 20.28], [2.24, 4.87, 21.64], [0.47, 2.6, 22.13]], "relaxed_positions_A": [[-3.11, 6.06, 6.82], [-1.56, 6.63, 7.75], [-3.11, 7.6, 8.59], [-1.55, 5.34, 9.12], [-3.11, 4.47, 9.99], [-4.66, 3.6, 10.86], [-3.11, 5.84, 11.37], [-1.56, 6.7, 12.23], [-3.11, 7.57, 13.1], [-1.56, 5.34, 13.59], [-3.11, 4.47, 14.45], [-4.67, 3.61, 15.3], [-3.15, 5.83, 15.84], [-1.58, 6.73, 16.61], [-3.07, 7.54, 17.79], [-1.49, 5.34, 17.95], [-2.77, 4.21, 18.78], [-4.39, 3.51, 20.0], [-0.0, 1.59, 6.82], [-4.67, 6.63, 7.75], [0.0, 3.13, 8.59], [-4.67, 5.34, 9.12], [0.0, 0.01, 9.99], [1.56, 3.6, 10.86], [0.0, 1.37, 11.37], [1.56, 2.23, 12.23], [0.0, 3.1, 13.1], [-4.67, 5.34, 13.59], [-0.0, 0.01, 14.46], [1.56, 3.6, 15.36], [0.04, 1.36, 15.88], [-4.64, 6.73, 16.76], [0.04, 3.11, 17.61], [-4.53, 5.44, 18.29], [0.1, 0.16, 19.06], [1.49, 3.74, 19.91], [-0.0, 6.06, 6.82], [-1.56, 2.16, 7.75], [-3.11, 3.13, 8.59], [1.56, 5.34, 9.12], [0.0, 4.47, 9.99], [-1.55, 3.6, 10.86], [0.0, 5.84, 11.37], [-1.56, 2.23, 12.23], [-3.11, 3.1, 13.1], [1.56, 5.34, 13.59], [0.01, 4.45, 14.46], [-1.55, 3.6, 15.33], [0.02, 5.84, 15.79], [-1.54, 2.22, 16.7], [-3.16, 3.05, 17.39], [1.58, 5.39, 18.15], [-0.04, 4.53, 18.92], [-1.54, 4.75, 20.39], [-4.59, 4.7, 33.87], [-0.23, 4.93, 33.87], [-2.19, 2.99, 33.49], [-2.62, 6.64, 33.49], [2.26, 4.81, 32.59], [0.7, 2.57, 32.57], [-0.11, 4.83, 31.23], [-4.71, 4.78, 31.23], [-3.87, 7.54, 30.0], [-0.94, 2.07, 30.0], [-2.41, 4.8, 29.87], [-0.85, 7.04, 29.86], [-4.74, 4.81, 28.5], [-0.07, 4.8, 28.5], [-2.39, 3.13, 27.12], [-2.41, 6.48, 27.12], [2.26, 4.81, 27.12], [0.71, 2.57, 27.11], [-0.15, 4.83, 25.85], [-4.67, 4.77, 25.81], [-3.8, 7.43, 24.13], [-0.88, 1.99, 24.39], [-2.37, 4.73, 24.31], [-0.86, 7.01, 24.41], [-4.84, 4.78, 23.06], [0.08, 4.8, 23.18], [-2.72, 3.02, 21.48], [-3.17, 6.55, 20.15], [2.22, 4.81, 21.56], [0.53, 2.54, 21.91]], "largest_force_eV_per_A": 0.075}, "notes_on_the_results": {"warnings": ["The joined cell has rearranged, moving an atom of O in RuO₂ by 1.3 Å and an atom of Nd in NdPt₂ by 1.6 Å, and another search could end elsewhere.", "The crystals have begun to react or mix, and the values include that. These atoms have lost at least half of their shortest bonds to their own crystal, and are bonded to the other: 1 Nd of NdPt₂ (from Pt to O)."]}, "run_times": ["structure search with the learned potential PET-MAD and D3 (84 atoms): 200 s on 16 vCPUs (AMD EPYC).", "r²SCAN+rVV10 relaxation of a slab in our DFT code, 7 runs (30 to 84 atoms): 30 to 796 s each on 16 vCPUs (AMD EPYC, Intel Xeon).", "r²SCAN+rVV10 single point of a slab in our DFT code, 7 runs (30 to 84 atoms): 45 to 284 s each on 16 vCPUs (Intel Xeon)."]}